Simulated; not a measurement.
{"formula": "Li3LuP2", "space_group": "P-3m1", "property": "orbital make-up of the electronic states", "method": {"name": "r²SCAN, with Löwdin's projections of the states", "program": "our DFT code", "known_error": "In our tests on 61 crystals, our DFT code and VASP agreed within 0.05 eV on a centre and 1 point on a share nine times in ten, but another choice of orbitals often changes a share by 10 to 60% of itself, and typically moves a centre by 0.1 eV, or by 0.3 for an early metal's d and 0.7 for a metal's p."}, "notes": ["Our DFT code projects the states on free atoms' orbitals, made orthogonal by Löwdin's method, and our own script averages over energy, so counts and shares are approximate.", "A shell's centre is the mean energy of the middle 80% of its filled states, over all its element's atoms, and its marks are the means around their 10% and 90% points. Its count includes its share of the bonds, so a formally empty shell has one too.", "Energies are from the valence-band top, and states are counted down to −12 eV, or −17 for Lu 5d and P 3p. A shell may have gaps between its marks, so its centre is a mean and needn't be a level. Weight in a distant band can pull a mark far out, and the centre too.", "The shares of the highest filled and the lowest empty state are means over any states that are degenerate with them. Those within 0.3 eV can differ, since a flatter band nearby can outweigh that state.", "The rest of the states lies in shells that aren't named, such as most elements' outer s, or in no orbital, as between the atoms. Most metals' empty p shells aren't projected on, so their neighbours' counts and shares take in part of that weight.", "The d shell of Lu is wide enough to take in part of the neighbours' states, so its weight in the filled states can be too high.", "r²SCAN puts Lu's filled 4f levels too high, so their centre is too shallow.", "These states are calculated without spin–orbit coupling, which would split Lu 4f."], "values": {"filled_shells": {"Lu 5d": {"electrons_per_atom": 2.0, "centre_eV": null, "lower_mark_eV": null, "upper_mark_eV": -1.6}, "Lu 4f": {"electrons_per_atom": 14.0, "centre_eV": -5.04, "lower_mark_eV": -5.1, "upper_mark_eV": -5.0}, "P 3p": {"electrons_per_atom": 4.5, "centre_eV": -2.6, "lower_mark_eV": -4.1, "upper_mark_eV": -1.3}}, "shares_within_0.3_eV_of_the_valence_band_top_percent": {"P 3p": 93, "Lu 5d": 3, "Lu 4f": 1, "the rest": 4}, "shares_within_0.3_eV_of_the_conduction_band_bottom_percent": {"Lu 5d": 75, "P 3p": 9, "the rest": 16}, "shares_of_the_highest_filled_state_percent": {"P 3p": 96, "Lu 4f": 1, "the rest": 3}, "shares_of_the_lowest_empty_state_percent": {"Lu 5d": 80, "P 3p": 4, "the rest": 16}}, "structure": {"cell": {"a": 4.055, "c": 6.5}, "sites": [["Li", "1a", 0, 0, 0], ["Li", "2d", "1/3", "2/3", 0.1493], ["Lu", "1b", 0, 0, 0.5], ["P", "2d", "1/3", "2/3", 0.7473]], "relaxed_in": "r²SCAN", "starting_structure": "a calculated one, made by putting other elements into a structure from the Materials Project or the Crystallography Open Database and relaxing it with the learned potential PET-OMat"}, "ground_state": {"method": "r²SCAN", "program": "our DFT code", "energy_above_hull_meV_per_atom": 7, "magnetic_order": "none"}, "notes_on_the_results": {"notes": ["Part of Lu 5d lies far down, among the s bands, which pull its lower mark down to −10.0 eV, and can pull its centre too, which comes out at −3.54 eV, so neither is given as a value.", "The remaining notes are on the crystal's structure and ground state.", "At its size, the gap in r²SCAN is typically 20 to 40% too narrow, by our tests, and can be under half the real one."]}, "run_times": {"this_property": ["Our DFT code, r²SCAN single point with density of states (6 atoms, 320 k-points, 2,304-point k-mesh for the density of states): 23 s on 4 vCPUs (Intel Xeon)."]}}